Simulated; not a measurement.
{"step": "MoI* + H* → Mo* + HI*", "face": "β-Mo₂N(001)", "about": "Part of a network of reactions for the thermal atomic layer deposition of Mo2N on itself. In rev-vdW-DF2 it had the lowest surface energy of 12 endings with the film's own formula, of 8 low-index faces that aren't polar, each in its smallest cell. In rev-vdW-DF2's tests of this slab with Cl, CO and an adatom, a finer k-mesh than the energies' moved an energy of adsorption by up to 0.03 eV (1.3%), a wider cell (where the site was the same) by 0.01 eV (0.4%), and more held layers by 0.01 eV (0.6%), where the percentages are of those energies' mean size. In rev-vdW-DF2 3.5% of the bulk crystal's phonon modes are imaginary, down to 125i cm⁻¹, so it may distort, though this slab didn't. By that functional's static energies this ending would take up more N wherever the film is stable, so a lone fragment here binds to a face that would probably be partly covered. Vibrations are taken on a rigid slab, so by the reduced mass the stretch of a bond to one of its N, other than H's, can be a quarter or more too low. The film is taken to be this form of the crystal, though it may grow in another, or be amorphous.", "method": "Plane-wave PAW DFT in our DFT code. rev-vdW-DF2 made the structures and vibrations, from starts that learned potentials proposed, and r²SCAN+rVV10, optB88-vdW and RPBE are single points on those structures. optB88-vdW is close kin to rev-vdW-DF2, so their agreement shows little, and RPBE has no dispersion, so it binds large fragments too weakly. A star marks what is adsorbed. Each fragment is alone in its cell on a clean face, where a film that grows is crowded and rough. Energies are electronic, with no zero-point energy unless they say so. The slab is Mo72N36, with its lowest 72 atoms held, in a cell of 1.08 nm² by 25 Å, with a dipole correction. Its k-mesh is 2×2 shifted for structures and 3×3 shifted for energies, which are extrapolated from a Gaussian smearing of 0.2 eV. Each energy had a search for lower electronic states. rev-vdW-DF2's also tested for a magnet, and the other methods have spin only where it found one. Wavenumbers are with the slab held still, so by the reduced mass the stretch of a bond to one of its atoms is too low, by up to about half where that atom is much the lighter. Reactants and products are each at their lowest found, and apart, from runs that aren't among those timed here. Atoms count as bonded within 1.22 times the sum of their covalent radii plus 0.1 Å, and hollows of different stacking aren't told apart.", "search": "The learned potential PET-MAD began 36 scans and 80 guesses with the bonds half made, and refined the lowest. DFT tried 1 of the lowest paths, and a lower one may exist. Moves between sites and conformers are taken to be faster than the step. One calculator jumped between all these structures, which is the likely cause of any warning on its trajectory's energy.", "known_errors": ["Against 15 barriers of small molecules on Ru, Rh, Ir and NiAl, derived from measurements (three are those of functionals that match molecular beams, one of them RPBE), the mean absolute error was 0.41 eV (46% of the mean size) in rev-vdW-DF2, 0.50 (55%) in r²SCAN+rVV10, 0.35 (39%) in optB88-vdW and 0.16 (18%) in RPBE. On average rev-vdW-DF2 put the 7 from the gas 0.56 eV (77%) too low, the 5 splittings on the surface 0.29 eV (31%) too low and the 3 recombinations 0.28 eV (22%) too high. In rev-vdW-DF2, 29 differences between them of over 0.2 eV (0.87 on average) were 58% off, and 86% had the right sign. So rev-vdW-DF2 missed our pass mark (0.2 eV and 25%, with differences under 50% off and 85% right in sign). RPBE met it. Trends between faces are barely tested. No measured case had a halogen, a precursor or a large ligand, or was on Mo or a silicide.", "In all 26 whole reactions that were checked against tabulated enthalpies (of metal halides, carbonyls and RuO₄), all four methods put the way from the gaseous precursor to the film too far uphill, by a mean 1.6 to 1.9 eV a molecule (47% to 57% of the mean size). Their spread doesn't show this error, and how it's shared among the steps is unknown.", "A random 162 steps were searched again on PET-MAD alone, about three times as hard and from another seed. In rev-vdW-DF2 its top was over 0.1 eV lower (about 14% of a typical barrier) in 24, and that much higher in 11. Only 10 of the lower ones were converged saddles that lead to the products, and those were at most 0.5 eV lower.", "As a test of the program alone, VASP made r²SCAN+rVV10 single points on the same structures for 1099 steps of smaller fragments without spin. Its barriers differed from our DFT code's by a mean 0.004 eV (0.6% of their mean size), and by at most 0.03."], "outcome": "On the lowest proposed path DFT couldn't converge this step's saddle, so the barrier is only an estimate, which may be too high or too low. The top is no stationary point: DFT relaxed it with its reacting coordinates held where PET-MAD's path was highest, and with springs on any other bond within the adsorbate that was about to part. ", "reaction_energy_eV": {"rev-vdW-DF2": 2.21, "r²SCAN+rVV10": 2.53, "optB88-vdW": 2.19, "RPBE": 2.13, "range": "0.40 eV, 18% of their mean size (0.34 eV without RPBE)", "signs": "agree"}, "in_rev-vdW-DF2": {"apart": {"MoI*": "Mo to 3 Mo and 1 N; I to 2 Mo", "H*": "H to 4 Mo", "Mo*": "Mo to 5 Mo", "HI*": "I to 2 Mo"}, "at_the_top": {"bonds_to_the_slab_Å": {"Mo1–N(s)": [1.98], "Mo1–Mo(s)": [2.25, 2.83, 2.86], "I2–Mo(s)": [3.0, 3.08], "H3–Mo(s)": [1.98, 2.01]}, "own_bonds_Å": {"I2–H3": 1.75}, "bader_charge_e": -0.2, "bader_charges_e": {"Mo1": 0.23, "I2": -0.21, "H3": -0.22}, "work_function_eV": {"clean": 4.15, "with_it": 3.93}, "d_band_centre_of_the_bonded_atoms_when_clean_eV": -0.31, "largest_move_of_a_slab_atom_Å": 0.32, "wavenumbers_cm-1": "168i 85i 52 68 150 195 265 420 1281", "structure_Å": "Mo1 0.00 0.00 1.47; I2 0.66 -4.63 2.37; H3 0.62 -4.07 0.70; Mo(s) -0.95 0.99 -0.30; N(s) 0.81 -0.79 -0.16; Mo(s) -0.93 -2.07 -0.22; Mo(s) 2.11 0.95 -0.21; Mo(s) -0.85 -5.03 -0.28; Mo(s) 2.09 -5.00 -0.25"}}, "notes": ["In r²SCAN+rVV10 the top lies below the reactants or the products, so the barrier is only the rise to the higher of those."], "run_times": ["a search for a fragment's poses with the learned potential PET-MAD (110 atoms): 255 s on 16 vCPUs (Intel Xeon).", "a search for a step's saddles with the learned potential PET-MAD (111 atoms): 1,441 s on 16 vCPUs (AMD EPYC).", "rev-vdW-DF2 search for a saddle and its ends in our DFT code, with the learned potential PET-MAD choosing the steps (111 atoms): 1,289 s on 16 vCPUs (Intel Xeon).", "rev-vdW-DF2 relaxation of a slab in our DFT code (108 atoms): 56 s on 16 vCPUs (AMD EPYC).", "rev-vdW-DF2 single point on a slab in our DFT code, with a search for lower electronic states, 3 runs (108 to 111 atoms): 35 to 983 s each on 16 vCPUs (AMD EPYC, Intel Xeon).", "r²SCAN+rVV10 single point on a slab in our DFT code, with a search for lower electronic states, 2 runs (108 to 111 atoms): 332 to 1,075 s each on 16 vCPUs (Intel Xeon).", "optB88-vdW single point on a slab in our DFT code, with a search for lower electronic states, 2 runs (108 to 111 atoms): 188 to 247 s each on 16 vCPUs (Intel Xeon).", "RPBE single point on a slab in our DFT code, with a search for lower electronic states, 2 runs (108 to 111 atoms): 96 to 180 s each on 16 vCPUs (Intel Xeon).", "rev-vdW-DF2 force constants of an adsorbate by finite differences in our DFT code (111 atoms): 463 s on 16 vCPUs (Intel Xeon)."]}